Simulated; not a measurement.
{"formula": "C13H6HgN4OS2", "space_group": "C2/c", "property": "relaxed structure and formation energy", "method": {"name": "r²SCAN+rVV10", "program": "dft", "known_error": "On molecular and organic crystals with hydrogen in our tests, none with a Hubbard U, it put 14 formation energies 0.1 eV per atom below their measured enthalpies, and made volumes 5% too small, on average. Its competing phases and elements may have used any of our builds. Put on one zero, their energies agreed within 0.13 meV per atom in nine of ten, but about one magnetic run in fifty ended in another state."}, "notes": ["The values with spin–orbit coupling rest on a further run, with no atom moved. All the others leave it out.", "The hull is built from a list of measured and predicted phases of these elements, in the same method. Most of those were relaxed by a learned potential and then loosely by DFT, which in a few left the potential's cell as it was.", "The formation energy leaves out zero-point energy, which matters with so much hydrogen.", "The cohesive energy is relative to free atoms, and not to free molecules.", "An organic compound can lie far above the hull and still keep, since its bonds change only over high barriers.", "The groups are judged by their atoms' distances, and leave out bonds to metals.", "A label such as C1 counts that element's sites, in the structure's order.", "Our list of phases has no other structure of this formula, so none was compared.", "In a crystal of molecules, the gap in r²SCAN+rVV10 was typically 35 to 45% narrower than by G₀W₀ in our tests."], "values": {"formation_energy_eV_per_atom": 0.071, "energy_above_hull_meV_per_atom": 303, "cohesive_energy_eV_per_atom": 5.23, "band_gap_eV": 2.38, "gap_is_direct": true, "least_direct_gap_eV": 2.38, "density_g_per_cm3": 2.47, "volume_Å3_per_atom": 12.44, "magnetic_order": "none", "formation_energy_with_spin_orbit_eV_per_atom": 0.07, "band_gap_with_spin_orbit_eV": 2.37, "least_direct_gap_with_spin_orbit_eV": 2.37, "covalent_groups_of_non_metals_per_formula_unit": {"C11H6N2O": 1, "CNS": 2}, "dimensions_of_bonding": 0, "is_polar": false, "nearest_neighbours_Å": {"C–H": 1.08, "C–N": 1.17, "C–O": 1.21, "C–C": 1.38, "C–S": 1.66, "Hg–S": 2.45}, "neighbours": {"Hg": "2 S at 2.45 Å and 2 N at 2.49 Å [HgS₂N₂, with angles of 73, 103, 111 and 138°]", "C1": "1 O at 1.21 Å and 2 C at 1.50 Å", "C2": "1 N at 1.32 Å and 2 C at 1.39 and 1.46 Å", "C3": "3 C (1 at 1.38, 1 at 1.39 and 1 at 1.50 Å)", "C4 and C6": "1 H at 1.08 Å and 2 C at 1.38 to 1.40 Å (C–C–C 116 to 120°)", "C5": "1 H at 1.08 Å, 1 N at 1.35 Å and 1 C at 1.39 Å (N–C–C 123°)", "C7": "1 N at 1.17 Å and 1 S at 1.66 Å (N–C–S 177°)", "O": "1 C at 1.21 Å", "N1": "2 C at 1.32 and 1.35 Å (116° apart) and 1 Hg at 2.49 Å", "N2": "1 C at 1.17 Å", "H1, H2 and H3": "1 C at 1.08 Å", "S": "1 C at 1.66 Å and 1 Hg at 2.45 Å (C–S–Hg 99°)"}, "lowest_mixture_of_other_formulas": [{"formula": "C", "share_of_atoms": 0.437}, {"formula": "NH4CH2O2N", "space_group": "Ibam", "share_of_atoms": 0.204, "formation_energy_eV_per_atom": -0.731, "structure_is_from": "the Materials Project"}, {"formula": "C3H6N6", "space_group": "P2_1/c", "share_of_atoms": 0.13, "formation_energy_eV_per_atom": -0.23}, {"formula": "(NH4)2S5", "space_group": "P2_1/c", "share_of_atoms": 0.111, "formation_energy_eV_per_atom": -0.3, "structure_is_from": "the Materials Project"}, {"formula": "HgS", "space_group": "P3_221", "share_of_atoms": 0.074, "formation_energy_eV_per_atom": -0.242, "structure_is_from": "the Materials Project"}, {"formula": "N2", "space_group": "P4_2/mnm", "share_of_atoms": 0.044, "formation_energy_eV_per_atom": -0.047, "structure_is_from": "the Materials Project"}], "energy_above_that_mixture_meV_per_atom": 303}, "structure": {"cell": {"a": 10.318, "b": 15.955, "c": 8.189, "beta": 94.78}, "sites": [["Hg", "4e", 0, 0.0688, 0.25], ["C", "4e", 0, 0.4015, 0.25], ["C", "8f", 0.0279, 0.2622, 0.3347], ["C", "8f", 0.0457, 0.3446, 0.3886], ["C", "8f", 0.0963, 0.3586, 0.5477], ["C", "8f", 0.1057, 0.2078, 0.5777], ["C", "8f", 0.127, 0.2875, 0.6431], ["C", "8f", 0.2183, 0.0927, 0.0042], ["O", "4e", 0, 0.4774, 0.25], ["N", "8f", 0.056, 0.1944, 0.4228], ["N", "8f", 0.2424, 0.1462, 0.9143], ["H", "8f", 0.1098, 0.4212, 0.5975], ["H", "8f", 0.1301, 0.1532, 0.6523], ["H", "8f", 0.1672, 0.2925, 0.7692], ["S", "8f", 0.1919, 0.0139, 0.1298]], "relaxed_in": "r²SCAN+rVV10", "before_relaxation": {"source": "a measured one from the Crystallography Open Database", "space_group": "C2/c", "cell": {"a": 10.57, "b": 16.112, "c": 8.339, "beta": 94.35}, "sites": [["Hg", "4e", 0, 0.0723, 0.25], ["C", "4e", 0, 0.4016, 0.25], ["C", "8f", 0.0279, 0.2635, 0.3337], ["C", "8f", 0.0442, 0.3449, 0.3858], ["C", "8f", 0.0937, 0.3591, 0.5419], ["C", "8f", 0.1044, 0.2094, 0.5707], ["C", "8f", 0.1234, 0.2879, 0.6349], ["C", "8f", 0.2118, 0.095, 0.0048], ["O", "4e", 0, 0.4758, 0.25], ["N", "8f", 0.0551, 0.196, 0.4185], ["N", "8f", 0.2356, 0.1448, 0.9169], ["H", "8f", 0.1065, 0.4124, 0.5827], ["H", "8f", 0.1265, 0.1637, 0.635], ["H", "8f", 0.1562, 0.2937, 0.7409], ["S", "8f", 0.1855, 0.0185, 0.1348]]}}, "measured": ["Measured at 298 K: a = 10.570 Å, b = 16.112 Å, c = 8.339 Å and β = 94.35° (Notash et al., Acta Crystallographica E, 2011; COD 2229698). The relaxed volume is 5.1% smaller. In the measured cell, the relaxed fractional coordinates put every atom but H within 0.12 Å of its measured place, and every H within 0.26 Å. A measured place of H is often rough, above all where it was found with X-rays, which hardly see H and put it too near the atom that it is bonded to. One C atom's nearest N in the measured crystal lies at 1.13 Å, and in the relaxed one those two lie 1.17 Å apart. Either the calculation or the measurement may be at fault, since published coordinates are often much less sure than the cell."], "notes_on_the_results": {"notes": ["DFT reaches this structure both by itself and after a learned potential has taken the relaxation's first steps. No distortion of lower symmetry was looked for, except any that an order of spins or orbitals brings, so the crystal may be unstable against one.", "Its volume ends 5% smaller than in the measured structure from which it began. The calculation leaves out thermal and zero-point expansion.", "The strongest bonds, judged by their lengths, form separate HgC₁₃ON₄H₆S₂ groups, and the shortest contact between those is N–H at 2.35 Å. Between atoms other than H it is C–N at 3.15 Å.", "The formation energy is relative to solid Hg, graphite, O₂ molecules, N₂ molecules, H₂ molecules and orthorhombic S₈.", "No moments survive from a start with parallel spins.", "The band gap is direct, at a point near k = (0.15, 0.96, −0.41). Here k is in the reciprocal axes of the conventional cell."]}, "run_times": {"relaxation_and_ground_state": ["The learned potential PET-MAD, first guess at the structure, which DFT may not use (54 atoms): 23 s on 4 vCPUs (Intel Xeon).", "r²SCAN+rVV10 single point, 3 runs (54 atoms): from 9 s (12 k-points) to 20 s (16 k-points, spin-polarised) on 16 vCPUs, summing to 41 s.", "r²SCAN+rVV10 relaxation, 4 runs (54 atoms): from 21 s (16 k-points, 13 steps) to 41 s (12 k-points, 6 steps) on 16 vCPUs, summing to 1.9 min.", "r²SCAN+rVV10 single point with band energies, 3 runs (54 atoms, 16 k-points): from 14 s (bands at 45 k-points) to 57 s (bands at 60 k-points) on 16 vCPUs, summing to 1.8 min.", "r²SCAN+rVV10+SOC single point with band energies (54 atoms, 12 k-points, bands at 12 k-points): 16 s on 16 vCPUs (AMD EPYC).", "Together these used 75 vCPU-minutes."]}}